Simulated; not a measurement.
{"series": "Binding of C₃H₄N₂, to give M(III) with 1 × pyrazole, at a net charge of +3", "what_changes": "the element M", "about": "These values are gathered from the members' own records, and the series may have further members that aren't given here. A pair of members is compared in the methods that have both. The methods disagree on it if two put it in opposite orders, each by more than any stated margin, and it's otherwise too close to tell if one is within that margin. Signs are counted likewise. A percentage is null where the mean size is within the margin. Agreement between methods doesn't show that they're right.", "quantities": [{"quantity": "log₁₀ K of binding, with 12 outer waters", "methods_and_checks": ["Single points in def2-TZVPD and SMD water, with any CCSD(T) in a local approximation (DLPNO) and near its basis limit, on B3LYP-D4's structures and vibrations of the lowest forms that a learned potential proposed, at 25 °C. Any CCSD(T) has ωB97M-V's outer waters. All methods share their arrangements, which scatter by about 6 kJ/mol a solute, so small differences between members may be chance. Against 553 binding constants that were measured, or follow from measured constants, ωB97M-V's values with 12 outer waters were 2.5 powers of ten off on average (50% of their mean size), with a mean error of +1.8. The other methods' average misses were: PBE0-D3(BJ) 3.3, r²SCAN-D4 2.9, CCSD(T) 2.5 (on 131). Between like-charged cases that differ only in the ion or the ligand, the 2741 changes were off by 67% of their measured mean size, and 92% of the 1754 of a power of ten or more had the right sign. Within one oxidation state, the 2708 changes were off by 67% of their measured mean size, and 92% of the 1736 of a power of ten or more had the right sign. The check of ωB97M-V, whose marks were 2 powers of ten, 50% and 85%, was missed."], "members": [{"member": "Cr", "note": "[Cr(H₂O)₆]³⁺ + C₃H₄N₂ ⇌ [Cr(C₃H₄N₂)(H₂O)₅]³⁺ + H₂O.", "ωB97M-V": 4.3, "PBE0-D3(BJ)": 3.8, "r²SCAN-D4": 3.6}, {"member": "Fe", "note": "[Fe(H₂O)₆]³⁺ + C₃H₄N₂ ⇌ [Fe(C₃H₄N₂)(H₂O)₅]³⁺ + H₂O.", "ωB97M-V": 1.8, "PBE0-D3(BJ)": 2.0, "r²SCAN-D4": 1.6}, {"member": "Co", "note": "[Co(H₂O)₆]³⁺ + C₃H₄N₂ ⇌ [Co(C₃H₄N₂)(H₂O)₅]³⁺ + H₂O.", "ωB97M-V": 6.6, "PBE0-D3(BJ)": 6.6, "r²SCAN-D4": 6.2, "CCSD(T)": 7.8}, {"member": "Ga", "note": "[Ga(H₂O)₆]³⁺ + C₃H₄N₂ ⇌ [Ga(C₃H₄N₂)(H₂O)₅]³⁺ + H₂O.", "ωB97M-V": 2.5, "PBE0-D3(BJ)": 2.5, "r²SCAN-D4": 1.8, "CCSD(T)": 2.7}, {"member": "Ru", "note": "[Ru(H₂O)₆]³⁺ + C₃H₄N₂ ⇌ [Ru(C₃H₄N₂)(H₂O)₅]³⁺ + H₂O.", "ωB97M-V": 7.5, "PBE0-D3(BJ)": 8.0, "r²SCAN-D4": 7.8}, {"member": "Rh", "note": "[Rh(H₂O)₆]³⁺ + C₃H₄N₂ ⇌ [Rh(C₃H₄N₂)(H₂O)₅]³⁺ + H₂O.", "ωB97M-V": 11.0, "PBE0-D3(BJ)": 11.3, "r²SCAN-D4": 11.1, "CCSD(T)": 12.1}, {"member": "In", "note": "[In(H₂O)₆]³⁺ + C₃H₄N₂ ⇌ [In(C₃H₄N₂)(H₂O)₅]³⁺ + H₂O. Its record lists a doubt.", "ωB97M-V": 2.5, "PBE0-D3(BJ)": 2.0, "r²SCAN-D4": 1.8, "CCSD(T)": 2.6}, {"member": "Ir", "note": "[Ir(H₂O)₆]³⁺ + C₃H₄N₂ ⇌ [Ir(C₃H₄N₂)(H₂O)₅]³⁺ + H₂O.", "ωB97M-V": 10.1, "PBE0-D3(BJ)": 10.7, "r²SCAN-D4": 10.8, "CCSD(T)": 11.1}, {"member": "Au", "note": "[Au(H₂O)₄]³⁺ + C₃H₄N₂ ⇌ [Au(C₃H₄N₂)(H₂O)₃]³⁺ + H₂O.", "ωB97M-V": 10.3, "PBE0-D3(BJ)": 9.9, "r²SCAN-D4": 9.3, "CCSD(T)": 11.4}, {"member": "Bi", "note": "[Bi(H₂O)₈]³⁺ + C₃H₄N₂ ⇌ [Bi(C₃H₄N₂)(H₂O)₇]³⁺ + H₂O.", "ωB97M-V": 3.4, "PBE0-D3(BJ)": 2.6, "r²SCAN-D4": 2.0}], "agreement": {"margin": 0.5, "all methods": {"on_each_member's_sign": {"agree": 10, "disagree": 0}, "on_each_pair's_order": {"agree": 37, "disagree": 0, "too_close_to_tell": 8}}, "PBE0-D3(BJ) against ωB97M-V": {"on_each_member's_sign": {"agree": 10, "disagree": 0}, "on_each_pair's_order": {"agree": 40, "disagree": 0, "too_close_to_tell": 5}, "mean_difference": -0.06, "mean_absolute_difference_as_percent_of_the_mean_size": 6.3, "mean_absolute_difference_in_changes_between_members_as_percent_of_their_mean_size": 13.4}, "r²SCAN-D4 against ωB97M-V": {"on_each_member's_sign": {"agree": 10, "disagree": 0}, "on_each_pair's_order": {"agree": 37, "disagree": 0, "too_close_to_tell": 8}, "mean_difference": -0.4, "mean_absolute_difference_as_percent_of_the_mean_size": 10.3, "mean_absolute_difference_in_changes_between_members_as_percent_of_their_mean_size": 17.8}, "CCSD(T) against ωB97M-V": {"on_each_member's_sign": {"agree": 6, "disagree": 0}, "on_each_pair's_order": {"agree": 13, "disagree": 0, "too_close_to_tell": 2}, "mean_difference": 0.783, "mean_absolute_difference_as_percent_of_the_mean_size": 10.9, "mean_absolute_difference_in_changes_between_members_as_percent_of_their_mean_size": 12.0}}}, {"quantity": "log₁₀ K of binding, with no outer waters", "methods_and_checks": ["Single points in def2-TZVPD and SMD water, with any CCSD(T) in a local approximation (DLPNO) and near its basis limit, on B3LYP-D4's structures and vibrations of the lowest forms that a learned potential proposed, at 25 °C. Each species' form was chosen by ωB97M-V, allowing for outer waters, and so needn't be its lowest without them, or in another method. Against 553 binding constants that were measured, or follow from measured constants, ωB97M-V's values with no outer waters were 9.3 powers of ten off on average (185% of their mean size), with a mean error of +9.3. The other methods' average misses were: PBE0-D3(BJ) 10.0, r²SCAN-D4 10.1, LC-ωPBE-D3(BJ) 10.4, CCSD(T) 9.1 (on 188). Between like-charged cases that differ only in the ion or the ligand, the 2741 changes were off by 121% of their measured mean size, and 93% of the 1754 of a power of ten or more had the right sign. Within one oxidation state, the 2708 changes were off by 120% of their measured mean size, and 93% of the 1736 of a power of ten or more had the right sign. The check of ωB97M-V, whose marks were 2 powers of ten, 50% and 85%, was missed."], "members": [{"member": "Cr", "note": "[Cr(H₂O)₆]³⁺ + C₃H₄N₂ ⇌ [Cr(C₃H₄N₂)(H₂O)₅]³⁺ + H₂O.", "ωB97M-V": 4.0, "PBE0-D3(BJ)": 5.0, "r²SCAN-D4": 4.2, "LC-ωPBE-D3(BJ)": 5.4}, {"member": "Fe", "note": "[Fe(H₂O)₆]³⁺ + C₃H₄N₂ ⇌ [Fe(C₃H₄N₂)(H₂O)₅]³⁺ + H₂O.", "ωB97M-V": 3.2, "PBE0-D3(BJ)": 4.4, "r²SCAN-D4": 4.3, "LC-ωPBE-D3(BJ)": 4.4}, {"member": "Co", "note": "[Co(H₂O)₆]³⁺ + C₃H₄N₂ ⇌ [Co(C₃H₄N₂)(H₂O)₅]³⁺ + H₂O.", "ωB97M-V": 7.2, "PBE0-D3(BJ)": 8.0, "r²SCAN-D4": 7.2, "LC-ωPBE-D3(BJ)": 9.0, "CCSD(T)": 8.4}, {"member": "Ga", "note": "[Ga(H₂O)₆]³⁺ + C₃H₄N₂ ⇌ [Ga(C₃H₄N₂)(H₂O)₅]³⁺ + H₂O.", "ωB97M-V": 3.4, "PBE0-D3(BJ)": 4.0, "r²SCAN-D4": 3.1, "LC-ωPBE-D3(BJ)": 4.5, "CCSD(T)": 3.5}, {"member": "Ru", "note": "[Ru(H₂O)₆]³⁺ + C₃H₄N₂ ⇌ [Ru(C₃H₄N₂)(H₂O)₅]³⁺ + H₂O.", "ωB97M-V": 9.7, "PBE0-D3(BJ)": 11.3, "r²SCAN-D4": 11.3, "LC-ωPBE-D3(BJ)": 10.7}, {"member": "Rh", "note": "[Rh(H₂O)₆]³⁺ + C₃H₄N₂ ⇌ [Rh(C₃H₄N₂)(H₂O)₅]³⁺ + H₂O.", "ωB97M-V": 9.3, "PBE0-D3(BJ)": 10.5, "r²SCAN-D4": 9.9, "LC-ωPBE-D3(BJ)": 10.9, "CCSD(T)": 10.4}, {"member": "In", "note": "[In(H₂O)₆]³⁺ + C₃H₄N₂ ⇌ [In(C₃H₄N₂)(H₂O)₅]³⁺ + H₂O. Its record lists a doubt.", "ωB97M-V": 3.0, "PBE0-D3(BJ)": 3.6, "r²SCAN-D4": 2.7, "LC-ωPBE-D3(BJ)": 4.1, "CCSD(T)": 3.1}, {"member": "Ir", "note": "[Ir(H₂O)₆]³⁺ + C₃H₄N₂ ⇌ [Ir(C₃H₄N₂)(H₂O)₅]³⁺ + H₂O.", "ωB97M-V": 11.7, "PBE0-D3(BJ)": 13.1, "r²SCAN-D4": 12.8, "LC-ωPBE-D3(BJ)": 13.2, "CCSD(T)": 12.7}, {"member": "Au", "note": "[Au(H₂O)₄]³⁺ + C₃H₄N₂ ⇌ [Au(C₃H₄N₂)(H₂O)₃]³⁺ + H₂O.", "ωB97M-V": 15.8, "PBE0-D3(BJ)": 16.9, "r²SCAN-D4": 16.0, "LC-ωPBE-D3(BJ)": 17.5, "CCSD(T)": 16.9}, {"member": "Bi", "note": "[Bi(H₂O)₈]³⁺ + C₃H₄N₂ ⇌ [Bi(C₃H₄N₂)(H₂O)₇]³⁺ + H₂O.", "ωB97M-V": 0.8, "PBE0-D3(BJ)": 1.6, "r²SCAN-D4": 0.7, "LC-ωPBE-D3(BJ)": 1.8}], "agreement": {"margin": 0.5, "all methods": {"on_each_member's_sign": {"agree": 10, "disagree": 0}, "on_each_pair's_order": {"agree": 40, "disagree": 0, "too_close_to_tell": 5}}, "PBE0-D3(BJ) against ωB97M-V": {"on_each_member's_sign": {"agree": 10, "disagree": 0}, "on_each_pair's_order": {"agree": 41, "disagree": 0, "too_close_to_tell": 4}, "mean_difference": 1.03, "mean_absolute_difference_as_percent_of_the_mean_size": 15.1, "mean_absolute_difference_in_changes_between_members_as_percent_of_their_mean_size": 7.2}, "r²SCAN-D4 against ωB97M-V": {"on_each_member's_sign": {"agree": 10, "disagree": 0}, "on_each_pair's_order": {"agree": 40, "disagree": 0, "too_close_to_tell": 5}, "mean_difference": 0.41, "mean_absolute_difference_as_percent_of_the_mean_size": 8.1, "mean_absolute_difference_in_changes_between_members_as_percent_of_their_mean_size": 13.9}, "LC-ωPBE-D3(BJ) against ωB97M-V": {"on_each_member's_sign": {"agree": 10, "disagree": 0}, "on_each_pair's_order": {"agree": 41, "disagree": 0, "too_close_to_tell": 4}, "mean_difference": 1.34, "mean_absolute_difference_as_percent_of_the_mean_size": 19.7, "mean_absolute_difference_in_changes_between_members_as_percent_of_their_mean_size": 6.4}, "CCSD(T) against ωB97M-V": {"on_each_member's_sign": {"agree": 6, "disagree": 0}, "on_each_pair's_order": {"agree": 14, "disagree": 0, "too_close_to_tell": 1}, "mean_difference": 0.767, "mean_absolute_difference_as_percent_of_the_mean_size": 9.1, "mean_absolute_difference_in_changes_between_members_as_percent_of_their_mean_size": 9.5}}}, {"quantity": "the product's shortest bond from the centre to that ligand, in Å", "methods_and_checks": ["B3LYP-D4 in C-PCM water, with no outer waters. Each species' form was chosen by ωB97M-V, allowing for outer waters, and so needn't be its lowest without them, or in another method."], "members": [{"member": "Cr", "note": "In [Cr(C₃H₄N₂)(H₂O)₅]³⁺.", "B3LYP-D4": 2.009}, {"member": "Fe", "note": "In [Fe(C₃H₄N₂)(H₂O)₅]³⁺.", "B3LYP-D4": 2.024}, {"member": "Co", "note": "In [Co(C₃H₄N₂)(H₂O)₅]³⁺.", "B3LYP-D4": 1.907}, {"member": "Ga", "note": "In [Ga(C₃H₄N₂)(H₂O)₅]³⁺.", "B3LYP-D4": 1.99}, {"member": "Ru", "note": "In [Ru(C₃H₄N₂)(H₂O)₅]³⁺.", "B3LYP-D4": 1.984}, {"member": "Rh", "note": "In [Rh(C₃H₄N₂)(H₂O)₅]³⁺.", "B3LYP-D4": 1.997}, {"member": "In", "note": "In [In(C₃H₄N₂)(H₂O)₅]³⁺.", "B3LYP-D4": 2.173}, {"member": "Ir", "note": "In [Ir(C₃H₄N₂)(H₂O)₅]³⁺.", "B3LYP-D4": 2.015}, {"member": "Au", "note": "In [Au(C₃H₄N₂)(H₂O)₃]³⁺.", "B3LYP-D4": 1.98}, {"member": "Bi", "note": "In [Bi(C₃H₄N₂)(H₂O)₇]³⁺.", "B3LYP-D4": 2.428}]}]}